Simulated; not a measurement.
{"formula": "RbBa2ReN4", "space_group": "Pmn2_1", "property": "band gap", "method": {"name": "HSE06, without phonons or spin–orbit coupling, but for the values that name the coupling", "program": "dft", "known_error": "In our tests on 150 semiconductors to which it gave 1 to 4 eV, HSE06 missed the measured gap by 0.3 eV on average, and was up to about 1 eV too narrow in ionic ones."}, "notes": ["HSE06's band edges were sought on its k-mesh, at points where the ground state's bands lie at or near their edges, and where its own levels pointed to a narrower gap. So a place that symmetry doesn't fix is usually taken from those bands, and is only rough.", "The change that spin–orbit coupling makes to the gap is from HSE06 made self-consistent with it.", "Coordinates of k are in the reciprocal axes of the conventional cell."], "structure": {"cell": {"a": 8.667, "b": 6.253, "c": 6.047}, "sites": [["Rb", "2a", 0, 0.1649, 0], ["Ba", "4b", 0.2425, 0.7054, -0.004], ["Re", "2a", 0, 0.7291, 0.5247], ["N", "2a", 0, 0.523, 0.7361], ["N", "2a", 0, 0.5897, 0.2568], ["N", "4b", 0.1742, 0.8837, 0.5662]], "relaxed_in": "r²SCAN", "starting_structure": "a calculated one from the Alexandria database"}, "values": {"band_gap_eV": 3.17, "gap_type": "indirect, but nearly direct", "valence_top_at": "near k = (0, 0.17, 0)", "conduction_bottom_at": "near k = (0, 0.08, 0)", "least_direct_gap_eV": 3.18, "least_direct_gap_at": "near k = (0, 0.08, 0)", "band_gap_with_spin_orbit_eV": 3.16, "least_direct_gap_with_spin_orbit_eV": 3.17}, "ground_state": {"method": "r²SCAN", "program": "dft", "energy_above_hull_meV_per_atom": 24, "band_gap_eV": 2.5, "band_gap_with_spin_orbit_eV": 2.49, "magnetic_order": "none"}, "notes_on_the_results": {"notes": ["At their nearest, the two edges' k-points lie 0.09 Å⁻¹ apart.", "The remaining notes are on the crystal's structure and ground state.", "The crystal lies 24 meV per atom above another structure of this formula, one built by analogy with a form of LiBa₂ReN₄, in space group P2_1."]}, "run_times": {"this_property": ["HSE06 single point with band energies, 2 runs (16 atoms): 24 s (18 k-points, bands at 2 k-points) and 36 s (36 k-points, bands at 8 k-points) on 16 vCPUs (Intel Xeon).", "HSE06+SOC single point with band energies (16 atoms, 18 k-points, bands at 2 k-points): 2.8 min on 16 vCPUs (Intel Xeon).", "Together these used 61 vCPU-minutes."]}}